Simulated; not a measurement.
{"material": "amorphous Ga₉₀Hf₁₀ oxide", "family": "amorphous oxide semiconductors", "design": {"base": "Ga", "second": "Hf", "second_percent": 10, "third": null, "third_percent": 0, "fourth": null, "fourth_percent": 0}, "nominal_atomic_percent": {"Ga": 35.29, "Hf": 3.92, "O": 60.78}, "method": "The learned potential PET-MAD-S 1.6 cooled 6 melts of about 102 atoms (starting temperature 3000 to 3500 K) at 66 to 77 K/ps, with its pressure corrected to DFT's, to 45% of their starting temperature, and then to 300 K in a few ps. r²SCAN+rVV10 then relaxed each glass's atoms and volume at 0 K. Springs kept the hot anions from pairing. So fast a quench leaves more disorder than a real glass has, and the composition may really crystallise or unmix. VASP then calculated the cells in r²SCAN+rVV10 at one k-point, without spin. A cell counts as relaxed if no force is over 0.15 eV/Å. A learned potential proposes how the ions follow a strain or a field, and directions in which it slides are pinned. That can leave one cell's modulus a fifth too high. The moduli are Voigt's averages, an upper bound. Neighbours are counted within 1.32 times the cation's usual distance to its three nearest anions, and their means are over the cations. The mean bond length averages each kind of bond's median. The formation energy is from the elements' crystals and molecules, whose runs had their own cutoff and k-meshes, with no correction. The electrons' responses are plain r²SCAN's. The spectrum is of independent electrons on a finer mesh, with the empty bands raised by HSE06's shift. Tauc's line is fitted where α is 30,000 to 200,000 per cm, and no gap is given where it ends well below the cells' lowest transitions. The index is at 633 nm, from ε∞ in a finite field, with that spectrum's dispersion.", "check_against_measurements": {"summary": "Against measurements on dense films and bulk glasses of oxides and oxynitrides, this method's mean error, and its root-mean-square error in a change, were: density 1% low and 5% (45 cases); Young's modulus 18% low and 21% (29 cases); index 1% high and 3% (34 cases); dielectric constant κ 3% low and 37% (76 cases); Tauc gap 13% low and 23% (31 cases, and 1 with no value). Over amorphous materials of all sorts, they were 1% high and 2% for 50 bond lengths, and 1% high and 13% for 53 coordination numbers. No formation energy or thermal conductivity was compared.", "properties": {"density": {"bar": "met", "least_change_taken_as_resolved": "12%"}, "Young's modulus": {"bar": "missed, with an error in a change of 21% (23% among films), against a bar of 11% and 64% for predicting no change", "least_change_taken_as_resolved": "26%"}, "refractive index": {"bar": "missed, with an error in a change of 4.1% among films, against a bar of 3.5% and 19% for predicting no change", "least_change_taken_as_resolved": "7%"}, "dielectric constant κ": {"bar": "missed, with an error in a change of 37% (45% among films), against a bar of 15% and 90% for predicting no change", "least_change_taken_as_resolved": "57%"}, "mean bond length": {"bar": "missed, with an error in a change of 2.7% among films, against a bar of 2% and 22% for predicting no change", "least_change_taken_as_resolved": "4%"}, "mean coordination number": {"bar": "missed, with an error in a change of 13% (15% among films), against a bar of 10% and 69% for predicting no change", "least_change_taken_as_resolved": "17%"}}}, "density_g_per_cm3": {"mean": 5.764, "standard_error": 0.072, "cells": 6}, "youngs_modulus_gpa": {"mean": 121.469, "standard_error": 5.036, "cells": 6}, "refractive_index": {"mean": 1.921, "standard_error": 0.009, "cells": 4}, "static_dielectric_constant": {"mean": 12.538, "standard_error": 0.639, "cells": 4}, "mean_coordination": {"mean": 4.842, "standard_error": 0.039, "cells": 6}, "mean_bond_length_angstrom": {"mean": 1.926, "standard_error": 0.004, "cells": 6}, "formation_energy_ev_per_atom": {"mean": -2.194, "standard_error": 0.007, "cells": 6}, "reuss_lower_bound_on_youngs_modulus_gpa": 112.6, "neighbours": {"Ga": {"O": {"number": 4.681, "median_distance_angstrom": 1.9}}, "Hf": {"O": {"number": 6.292, "median_distance_angstrom": 2.102}}, "O": {"Ga": {"number": 2.718, "median_distance_angstrom": 1.9}, "Hf": {"number": 0.406, "median_distance_angstrom": 2.102}}}, "notes_on_the_results": {"remarks": ["HSE06's highest filled and lowest empty levels at Γ, which may be a defect's, lie 3.51, 3.85, 3.96, 3.77 eV apart in the cells. It puts the six levels on each side of the gap 1.23 eV further apart, on average, than r²SCAN does.", "No Tauc gap is given, since the fitted line ends below the cells' lowest transitions.", "The cells' own indices are 1.911, 1.932, 1.901, 1.940, and those cells' mean density is 5.842 g/cm³."]}, "run_times": ["melt and quench on the learned potential PET-MAD-S 1.6 (with VASP's single points, to correct its pressure), 6 runs (102 atoms): 2,341 to 4,854 s each on 16 vCPUs (AMD EPYC).", "r²SCAN+rVV10 relaxation in VASP, 6 runs (102 atoms): 595 to 2,728 s each on 16 vCPUs (AMD EPYC, Intel Xeon).", "r²SCAN response to a field in VASP, 4 runs (102 atoms): 2,086 to 2,915 s each on 16 vCPUs (AMD EPYC).", "r²SCAN+rVV10 force constants in VASP, 4 runs (102 atoms): 1,208 to 1,835 s each on 16 vCPUs (AMD EPYC, Intel Xeon).", "r²SCAN+rVV10 elastic constants in VASP, 6 runs (102 atoms): 1,759 to 3,531 s each on 16 vCPUs (AMD EPYC).", "HSE06 levels in VASP, 4 runs (102 atoms): 253 to 617 s each on 16 vCPUs (AMD EPYC, Intel Xeon).", "r²SCAN optical spectrum in VASP, 4 runs (102 atoms): 2,118 to 3,299 s each on 16 vCPUs (AMD EPYC, Intel Xeon)."]}